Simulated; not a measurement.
{"formula": "Y0.75Sc0.25Ni4As2", "space_group": "P4_2/mnm", "property": "random alloy", "of": {"alloy": "Y1-xScxNi4As2", "x": 0.25}, "method": {"name": "r²SCAN on a special quasirandom cell of 112 atoms, at 0 K and without the entropy of mixing", "program": "The DFT code, and icet 4.0 for the arrangement", "known_error": "We have no test on such alloys, and in our tests on eight alloys of two metals, the mixing energy missed the measured or fitted one by 17 meV per atom on average, and by 48 in Cu–Au."}, "notes": ["In our tests two codes' mixing energies differed by up to 1.3 meV per atom, which here would be 0.05 eV in the interaction parameter.", "Neither end member was found to have moments, and the cell was calculated without spin.", "The cell holds only 4 Sc atoms, so it is a rough stand-in for a random alloy.", "The distances are means over each shared site's 18 nearest atoms."], "structure": {"cell": {"a": 7.172, "c": 3.727}, "sites": [[{"Y": 0.75, "Sc": 0.25}, "2a", 0, 0, 0], ["Ni", "8i", 0.1541, 0.5877, 0], ["As", "4f", 0.2814, 0.2814, 0]], "relaxed_in": "r²SCAN", "starting_structure": "one between the relaxed YNi4As2 and ScNi4As2, both begun in the structure of YNi4As2, which is a calculated one from the Materials Project"}, "values": {"mixing_energy_meV_per_atom": 0.6, "interaction_parameter_eV_per_shared_site": 0.024, "formation_energy_eV_per_atom": -0.637, "density_g_per_cm3": 8.01, "volume_Å3_per_atom": 13.69, "volume_above_vegards_law_percent": 0.0, "mean_nearest_neighbour_distances_Å": {"Y–Ni": 3.16, "Y–As": 2.9, "Sc–Ni": 3.16, "Sc–As": 2.84}}, "ground_state": {"method": "r²SCAN", "program": "dft", "energy_above_hull_meV_per_atom": 7}, "notes_on_the_results": {"notes": ["Among measured and predicted phases the hull is of Y6Ni20As13 (P-6), ScNi4As2 (P4_2/mnm), Ni and YAs (Fm-3m), and lies 6 meV per atom below the end members in this structure, from which the mixing energy is taken.", "The mixing energy takes the end members on the cell's own k-points, and would be 0.8 meV per atom with them on their usual meshes. In our tests on small cells of metals, the k-points left errors of up to 4 meV per atom in the mixing energy.", "The structure is the supercell's average, in YNi4As2's symmetry, and the atoms lie up to 0.09 Å from its sites. A learned potential took the relaxation's first steps, and DFT finished it.", "The formation energy is relative to hcp Y (ferromagnetic in r²SCAN, unlike the real metal; the moments lower that metal by about 40 meV per Y atom), hcp Sc (ferromagnetic in r²SCAN, unlike the real metal; the moments lower that metal by about 40 meV per Sc atom), ferromagnetic fcc Ni and black As (not its usual form)."]}, "run_times": {"this_property": ["r²SCAN single point, 12 runs (14 atoms): from 11 s (48 k-points, spin-polarised) to 39 s (160 k-points, spin-polarised, light settings) on 4 vCPUs (AMD EPYC), summing to 4.4 min.", "r²SCAN single point (28 atoms, 96 k-points, spin-polarised, light settings): 32 s on 16 vCPUs (AMD EPYC).", "r²SCAN relaxation (14 atoms, 192 k-points, 5 steps): 11 s on 16 vCPUs (AMD EPYC).", "r²SCAN single point with band energies (14 atoms, 224 k-points, bands at 138 k-points): 13 s on 16 vCPUs (AMD EPYC).", "The learned potential PET-OMat, first guess at the structure, which DFT may not use (14 atoms): 9 s on 4 vCPUs (Intel Xeon).", "r²SCAN single point, 14 runs (14 atoms): from 12 s (180 k-points, light settings) to 2.0 min (576 k-points) on 4 vCPUs (AMD EPYC), summing to 9.3 min.", "r²SCAN single point, 2 runs: 24 s (28 atoms, 96 k-points, spin-polarised, light settings) and 10 min (112 atoms, 72 k-points) on 16 vCPUs (AMD EPYC).", "r²SCAN relaxation, 2 runs: 10 s (14 atoms, 192 k-points, 6 steps) and 8.8 min (112 atoms, 36 k-points, 4 steps) on 16 vCPUs (AMD EPYC).", "r²SCAN single point with band energies (14 atoms, 224 k-points, bands at 138 k-points): 13 s on 16 vCPUs (AMD EPYC).", "The learned potential PET-MAD, relaxations of the shaken end members, with the choice of their supercell, 2 runs (112 atoms): 31 to 37 s each on 4 vCPUs (Intel Xeon).", "HSE06 single point with band energies, 2 runs (14 atoms, 108 k-points, bands at 10 k-points): 52 to 60 s each on 16 vCPUs (AMD EPYC).", "icet and the learned potential PET-MAD, search for a special quasirandom structure, and its relaxation to start DFT from (112 atoms): 26 s on 4 vCPUs (Intel Xeon).", "Together these used 7.0 vCPU-hours.", "Its runs, timed or not, include those on its pure end members."]}}